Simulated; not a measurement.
{"formula": "La4AgGeO", "space_group": "Cmcm", "property": "plasma frequency and Fermi velocity", "method": {"name": "r²SCAN", "program": "The DFT code and BoltzTraP2 26.3.1", "known_error": "In our tests on 28 metals, its plasma frequencies missed the measured ones by 13% in the median and were mostly too high, most of all in the magnets Fe and FeSn, at 1.7 and 2.6 times the measured."}, "notes": ["BoltzTraP2 interpolated the bands from 688 irreducible k-points. The sums over the Fermi surface are at 300 K, without spin–orbit coupling. The plasma frequency is Drude's, unscreened. All electrons are taken to have one mean free path λ, which isn't calculated. Correlations that make electrons heavier are left out."], "structure": {"cell": {"a": 6.938, "b": 15.97, "c": 6.929}, "sites": [["La", "4c", 0, 0.069, 0.25], ["La", "4c", 0, 0.4316, 0.25], ["La", "8d", 0.25, 0.25, 0], ["Ag", "4c", 0, 0.6173, 0.25], ["Ge", "4c", 0, 0.8816, 0.25], ["O", "4c", 0, 0.2545, 0.25]], "relaxed_in": "r²SCAN", "starting_structure": "a calculated one from the Alexandria database"}, "values": {"plasma_frequency_eV": 1.79, "rms_fermi_velocity_1e5_m_per_s": 2.41, "resistivity_times_mean_free_path_1e-16_ohm_m2": 38.6, "lowest_plasma_frequency_eV": 1.65, "highest_plasma_frequency_eV": 1.87, "resistivity_times_mean_free_path_along_best_axis_1e-16_ohm_m2": 35.6, "resistivity_times_mean_free_path_along_worst_axis_1e-16_ohm_m2": 46.0}, "ground_state": {"method": "r²SCAN", "program": "dft", "energy_above_hull_meV_per_atom": 74, "magnetic_order": "none"}, "notes_on_the_results": {"notes": ["The plasma frequency is 1.87 eV along b, 1.85 along c and 1.65 along a, with a root mean square of 1.79. On their own k-mesh, these sums have 0.58 states per eV and atom at the Fermi level.", "The resistivity times λ is 35.6 × 10⁻¹⁶ Ω m² along c, 36.0 along b and 46.0 along a, with a harmonic mean of 38.6."]}, "run_times": {"this_property": ["r²SCAN single point with band energies, 7 runs (14 atoms, 120 k-points): from 21 s (bands at 42 k-points) to 68 s (bands at 688 k-points) on 16 vCPUs (Intel Xeon), summing to 5.3 min.", "BoltzTraP2, band interpolation and Boltzmann transport, 4 runs (14 atoms, 9 bands): from 2 s (42 irreducible k-points) to 8 s (688 irreducible k-points) on 4 vCPUs (AMD EPYC), summing to 16 s.", "Together these used 85 vCPU-minutes."]}}